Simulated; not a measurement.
{"formula": "Th2Pt3CuAl4", "space_group": "P-4m2", "property": "relaxed structure and formation energy", "method": {"name": "r²SCAN", "program": "our DFT code", "known_error": "On alloys and other crystals with few anions or none in our tests, it missed measured formation enthalpies by 0.05 eV per atom and volumes by 1.5% on average. Its competing phases and elements may have used any of our builds. Put on one zero, their energies agreed within 0.13 meV per atom in nine of ten, but about one magnetic run in fifty ended in another state."}, "notes": ["A learned potential took the relaxation's first steps, and DFT finished it. No distortion of lower symmetry was looked for, except any that an order of spins or orbitals brings, so the crystal may be unstable against one.", "The values with spin–orbit coupling rest on a further run, with no atom moved and the spins started along c. All the others leave it out. In our tests on ThN and ThTe, the coupling raised the formation energy by 0.01 eV per atom in our DFT code, but by 0.06 and 0.03 in VASP.", "The hull is built from a list of measured and predicted phases of these elements, in the same method. Most of those were relaxed by a learned potential and then loosely by DFT, which in a few left the potential's cell as it was.", "In our tests the cohesive energies of 22 transition metals missed by 0.4 eV per atom on average, and a compound carries its elements' errors in proportion.", "In our tests the cohesive energies of Th to Cm missed by up to 1 eV per atom.", "The states at the Fermi level are averaged over about 0.1 eV.", "A label such as Pt1 counts that element's sites, in the structure's order.", "The formation energy is relative to fcc Th, fcc Pt, fcc Cu and fcc Al.", "Our list of phases has no other structure of this formula, so none was compared.", "Thorium has no stable isotope, so this crystal is radioactive."], "caution": "Some of these results are doubtful; see the notes after them.", "structure": {"cell": {"a": 4.277, "c": 10.285}, "sites": [["Th", "2g", 0, 0.5, 0.2452], ["Pt", "1a", 0, 0, 0], ["Pt", "2g", 0, 0.5, 0.6344], ["Cu", "1b", 0.5, 0.5, 0], ["Al", "1c", 0.5, 0.5, 0.5], ["Al", "1d", 0, 0, 0.5], ["Al", "2g", 0, 0.5, 0.8756]], "relaxed_in": "r²SCAN", "before_relaxation": {"source": "a calculated one from the Alexandria database", "space_group": "P-4m2", "cell": {"a": 4.307, "c": 10.283}, "sites": [["Th", "2g", 0, 0.5, 0.2457], ["Pt", "1a", 0, 0, 0], ["Pt", "2g", 0, 0.5, 0.6345], ["Cu", "1b", 0.5, 0.5, 0], ["Al", "1c", 0.5, 0.5, 0.5], ["Al", "1d", 0, 0, 0.5], ["Al", "2g", 0, 0.5, 0.8755]]}}, "values": {"formation_energy_eV_per_atom": -1.023, "energy_above_hull_meV_per_atom": 10, "cohesive_energy_eV_per_atom": 5.74, "band_gap_eV": 0.0, "states_at_fermi_level_per_eV_per_atom": 0.59, "unenhanced_sommerfeld_coefficient_mJ_per_K2_per_mol_of_atoms": 1.4, "density_g_per_cm3": 10.77, "volume_Å3_per_atom": 18.82, "magnetic_order": "ferromagnetic", "kind_of_order_is_decided_in_this_method": false, "net_moment_μB_per_formula_unit": 0.3, "formation_energy_with_spin_orbit_eV_per_atom": -1.027, "band_gap_with_spin_orbit_eV": 0.0, "states_at_fermi_level_with_spin_orbit_per_eV_per_atom": 0.65, "dimensions_of_bonding": 3, "is_polar": false, "nearest_neighbours_Å": {"Pt–Al": 2.48, "Cu–Al": 2.49, "Th–Pt": 3.27}, "neighbours": {"Th": "6 Pt (4 at 3.27 and 2 at 3.31 Å), 8 Al (4 at 3.27 and 4 at 3.38 Å) and 2 Cu at 3.31 Å", "Pt1": "4 Al at 2.49 Å, 4 Cu at 3.02 Å and 4 Th at 3.31 Å [distorted cuboctahedron]", "Pt2": "5 Al (1 at 2.48 and 4 at 2.55 Å) and 4 Th at 3.27 Å", "Cu": "4 Al at 2.49 Å, 4 Pt at 3.02 Å and 4 Th at 3.31 Å [distorted cuboctahedron]", "Al1 and Al2": "4 Pt at 2.55 Å, 4 Al at 3.02 Å and 4 Th at 3.38 Å [distorted cuboctahedron]", "Al3": "3 Pt (1 at 2.48 and 2 at 2.49 Å), 2 Cu at 2.49 Å and 4 Th at 3.27 Å"}, "lowest_mixture_of_other_formulas": [{"formula": "Th3Pt4Al4", "space_group": "Immm", "share_of_atoms": 0.587, "formation_energy_eV_per_atom": -1.196, "structure_is_by_analogy": true}, {"formula": "ThPt3Al5", "space_group": "Pnma", "share_of_atoms": 0.26, "formation_energy_eV_per_atom": -1.107, "structure_is_by_analogy": true}, {"formula": "Cu10Al3", "space_group": "P6_3/m", "share_of_atoms": 0.087, "formation_energy_eV_per_atom": -0.188, "structure_is_by_analogy": true}, {"formula": "ThCu3Al2", "space_group": "Cmmm", "share_of_atoms": 0.067, "formation_energy_eV_per_atom": -0.421, "structure_is_by_analogy": true}], "energy_above_that_mixture_meV_per_atom": 10}, "notes_on_the_results": {"notes": ["The magnetic order is undecided, since the lowest states are too close to rank with confidence. DFT often gives a metal weak moments that the real one lacks, so this one's may not be real."]}, "run_times": {"relaxation_and_ground_state": ["The learned potential PET-MAD, first guess at the structure, which DFT may not use (10 atoms): 19 s on 4 vCPUs (AMD EPYC).", "Our DFT code, r²SCAN single point, 8 runs (10 atoms): from 19 s (192 k-points, light settings) to 2.5 min (192 k-points, spin-polarised, light settings) on 4 vCPUs (Intel Xeon), summing to 6.1 min.", "Our DFT code, r²SCAN single point, 5 runs (spin-polarised): from 20 s to 1.8 min (both of those: 20 atoms, 98 k-points, light settings) on 16 vCPUs (Intel Xeon), summing to 4.9 min.", "Our DFT code, r²SCAN relaxation (10 atoms, 196 k-points, spin-polarised, 5 steps): 28 s on 16 vCPUs (Intel Xeon).", "Our DFT code, r²SCAN single point with band energies (10 atoms, 486 k-points, bands at 126 k-points, spin-polarised): 32 s on 16 vCPUs (Intel Xeon).", "Our DFT code, r²SCAN single point with density of states (10 atoms, 147 k-points, 1,176-point k-mesh for the density of states, spin-polarised): 19 s on 16 vCPUs (Intel Xeon).", "Our DFT code, r²SCAN+SOC single point with density of states (10 atoms, 147 k-points, 1,176-point k-mesh for the density of states): 50 s on 16 vCPUs (Intel Xeon).", "Together these used 2.3 vCPU-hours."]}}